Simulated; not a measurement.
{"formula": "PbO", "space_group": "P4/nmm", "property": "point defect", "of": {"defect": "interstitial Pb"}, "method": {"name": "r²SCAN+rVV10 supercell at one k-point, searched from several starting structures in PBEsol, corrected for its size, and set against HSE06's band edges, with the energies of the states that are stable or nearly so from a larger supercell of 100 atoms", "program": "VASP 6.6.1, with our DFT code for the band edges and the permittivity, and pydefect 0.10.1 for the correction", "known_error": "This sort of defect wasn't checked systematically, but donors' levels deeper than 0.1 eV were 0.4 eV from measured ones on average, and anion vacancies' 0.6 eV; formation energies were 0.5 eV off for Schottky and Frenkel pairs, nearly all in halides, and a like calculation of neutral oxygen vacancies was 0.8 eV off; those tests had no larger supercell."}, "notes": ["Charges from +4 to −2 were calculated, in a supercell of 48 atoms whose images lie 10.2 Å apart. There, at one mean-value k-point, away from Γ, VASP relaxed 16 defect structures with PBEsol, and then, with r²SCAN+rVV10, the best at each charge that the defect held. A relaxation stops, often at its first step in the second functional, once it is predicted to gain under 4 meV more in the first or 8 meV in the second, and that gain is counted. One that runs out of steps may have up to 50 meV left. The size correction (after Kumagai and Oba) uses a static permittivity of 8.5 to 19.5 by axis.", "O₂ is taken as no richer than at 1000 K and 1 bar, and all else is at 0 K.", "The remaining notes are on the crystal's structure and ground state.", "The gap in r²SCAN+rVV10 is typically 20 to 30% too narrow, by our tests."], "caution": "Some of these results are doubtful; see the notes after them.", "structure": {"origin_choice": 2, "cell": {"a": 3.979, "c": 5.012}, "sites": [["Pb", "2c", 0.25, 0.25, 0.2363], ["O", "2a", 0.75, 0.25, 0]], "relaxed_in": "r²SCAN+rVV10", "starting_structure": "a measured one from the Crystallography Open Database"}, "values": {"host_band_gap_eV": 1.89, "stable_charges": [2, 0, -1, -2], "further_charges_may_be_stable": true, "transition_levels": [{"charges": "+2/0", "above_valence_band_eV": 1.34, "below_conduction_band_eV": 0.55}, {"charges": "0/-1", "above_valence_band_eV": 1.73, "below_conduction_band_eV": 0.16}, {"charges": "-1/-2", "above_valence_band_eV": 1.88, "below_conduction_band_eV": 0.01}], "formation_energy_with_fermi_level_at_valence_band_top_eV": {"+2": 1.39, "+1": 2.74, "0": 4.08, "-1": 5.81, "-2": 7.68}, "formation_energy_with_fermi_level_in_mid_gap_eV": 3.28, "growth_for_these_energies": {"favours_the_defect": "most", "chemical_potentials_from_elements_at_0_K_eV": {"Pb": 0.0}, "in_equilibrium_with": ["elemental Pb"]}, "opposite_growth": {"chemical_potentials_from_elements_at_0_K_eV": {"Pb": -1.44}, "in_equilibrium_with": ["O₂ gas at 1000 K and 1 bar"], "adds_to_formation_energy_eV": 1.44}, "unpaired_electrons": {"+2": 0, "0": 2, "-1": 1, "-2": 0}, "capture_of_a_carrier": {"charge_before": 0, "captures": "hole", "zero_phonon_line_eV": 1.34, "relaxation_energy_eV": 0.46, "mean_phonon_energy_meV": 31, "huang_rhys_factor": null, "classical_barrier_to_nonradiative_capture_eV": 0.42, "emission_peak_if_radiative_eV": 0.88, "emission_width_at_300_K_eV": 0.39}}, "ground_state": {"method": "r²SCAN+rVV10", "program": "our DFT code", "energy_above_hull_meV_per_atom": 0, "magnetic_order": "none"}, "notes_on_the_results": {"notes": ["Aligned by the mean electrostatic potential, HSE06's valence-band top lies 0.26 eV below r²SCAN+rVV10's, and its conduction-band bottom 0.13 eV above r²SCAN+rVV10's, whose gap is 1.50 eV with the supercell's settings. These values leave out spin–orbit coupling, which narrows the ground state's gap by 0.05 eV. Unless it is said below, a deep level stays put while those edges move, so its depth changes by that edge's shift.", "With r²SCAN+rVV10, VASP also relaxed the states that are stable or nearly so in a larger supercell, of 100 atoms whose images lie 12.9 Å apart, and corrected them likewise. That changed their energies by −0.03 eV at +2, −0.01 eV at +1, −0.13 eV at 0, −0.29 eV at −1 and −0.57 eV at −2. The results include those changes, while the structures, the relaxation that follows a capture and any other state's energy are the first cell's. Counting from the valence-band top, the first cell alone gave (+2/+1) at 1.32 eV; (+1/0) at 1.46 eV. A still larger cell might move (0/−1) and (−1/−2) by up to as much again, either way.", "The level (+2/0) takes more than one electron at once, but there the charge +1 lies 0.00 eV higher, so near that a negative U isn't shown.", "At a charge of +2, it has 4 O at 2.40 to 2.46 Å, and one Pb atom has moved 0.7 Å away from it. At a charge of 0, with two unpaired electrons and 42% of the atoms' spin on one Pb, it has 6 Pb at 2.81 to 3.32 Å and 4 O at 2.85 to 3.06 Å, and one Pb atom has moved 1.1 Å away from it. At a charge of −1, with one unpaired electron and 40% of the atoms' spin on one Pb, it has 5 Pb at 2.77 to 3.30 Å and 4 O at 2.85 to 3.22 Å, and one Pb atom has moved 1.1 Å away from it. At a charge of −2, it has 5 Pb at 2.68 to 3.17 Å and 4 O at 3.03 to 3.11 Å, and one Pb atom has moved 1.1 Å away from it.", "At a charge of 0 the defect can capture a hole from the valence-band top, which frees 1.34 eV. The atoms then move, by 7.6 amu^½ Å in mass-weighted distance, and give 0.46 eV to phonons, so the emission peaks at 0.88 eV. Of that relaxation, 0.17 eV is the correction for the cell's size, mostly for the ions' polarisation beyond it. The motion and its forces are only those within the cell. By the forces that set off that motion, the phonons' mean energy is 31 meV, and so the Huang–Rhys factor is 15. That makes the band 0.28 eV wide at half its height in the cold, and 0.39 eV at 300 K. The two states' parabolas cross 0.42 eV up, which is the classical barrier to capture without light. Any error in HSE06's gap passes into these energies. This capture is at the level (+1/0), 1.34 eV above the valence-band top and 0.55 eV below the conduction-band bottom. That isn't among the levels above, since the state at a charge of +1 misses being stable by 0.00 eV where it comes nearest. In that state, with one unpaired electron and 42% of the atoms' spin on one Pb, it has 3 O at 2.45 to 2.99 Å and 2 Pb at 2.97 Å, and one Pb atom has moved 0.9 Å away from it. Stiff modes rule the phonons' mean energy, and far softer ones the atoms' motion, so that Huang–Rhys factor can't be trusted. In our tests in GaN, this method's emission peaks were 0.15 to 0.9 eV too low.", "At a charge of +4, +2, 0 and −2 at least one starting structure didn't settle, or rearranged the whole cell, and is left out. That near the conduction-band bottom, and at so high a charge, (−1/−2) may not lie in the gap at all, given the error of the correction for the cell's size.", "With the Fermi level at the valence-band top, the formation energy is 2.73 eV at a charge of +4. By these runs that charge is never stable, and in a larger cell the defect may not keep it.", "The level (−1/−2) lies inside r²SCAN's own conduction band, and would leave the gap if it moved with that edge to HSE06's. The charge −1 is stable by only 0.07 eV, which is within this method's error, so it may not be stable at all. Each charge's spin was chosen at a k-point that splits degenerate levels, and in PBEsol unless another came close there, so a higher one may be the true one. Only the nearest neighbours are listed, so longer bonds may be left out."]}, "run_times": {"this_property": ["Our DFT code, r²SCAN single point, 2 runs (4 atoms): 4 s (108 k-points) and 4 s (490 k-points) on 4 vCPUs (Intel Xeon).", "Our DFT code, r²SCAN single point with band energies, 3 runs (4 atoms): from 3 s (108 k-points, bands at 89 k-points) to 5 s (216 k-points, bands at 4 k-points) on 4 vCPUs, summing to 12 s.", "Our DFT code, HSE06 single point with band energies (4 atoms, 108 k-points, bands at 1 k-point): 11 s on 16 vCPUs (AMD EPYC).", "Our DFT code, r²SCAN DFPT Γ-point phonons, permittivity and Born charges with their ground state (4 atoms, 192 k-points, further k-points of its own for the field's response): 22 s on 4 vCPUs (AMD EPYC).", "pydefect, finite-size charge corrections, 24 runs: 2 to 5 s each on 4 vCPUs, summing to 71 s.", "Its runs, timed or not, include those on the perfect crystal, and any on an element, but not those behind its hull of competing phases."]}}